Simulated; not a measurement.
{"formula": "Sr3AlO4F", "space_group": "I4/mcm", "property": "quasiparticle band gap", "method": {"name": "G₀W₀ from r²SCAN, without phonons or spin–orbit coupling, but for the values that name the coupling", "program": "dft", "known_error": "In our tests on 25 oxides such as SnO₂, CaO and LaAlO₃, G₀W₀ from r²SCAN missed 12 measured band gaps by 0.4 eV on average, either way, and lay 0.3 above 13 edges of absorption."}, "notes": ["For the gap with spin–orbit coupling, each band edge is moved as the coupling moves it in r²SCAN.", "Excitons absorb light below this gap: by some tens of meV in a covalent semiconductor, by up to several tenths of an eV in an oxide, and by 1 to 4 eV where molecular ions or separate groups, such as NO₂⁻ or VO₄³⁻, hold them.", "The DFT code gives the quasiparticle levels, and our own scripts extrapolate them in plane waves and k-points and interpolate them onto a denser mesh of k-points.", "Coordinates of k are in the reciprocal axes of the conventional cell."], "structure": {"cell": {"a": 6.754, "c": 11.158}, "sites": [["Sr", "4a", 0, 0, 0.25], ["Sr", "8h", 0.1677, 0.6677, 0], ["Al", "4b", 0, 0.5, 0.25], ["O", "16l", 0.1426, 0.6426, 0.3517], ["F", "4c", 0, 0, 0]], "relaxed_in": "r²SCAN", "starting_structure": "a calculated one from the Materials Project"}, "values": {"band_gap_eV": 7.0, "gap_type": "indirect", "valence_top_at": "zone-boundary point k = (0.5, 0.5, 0)", "conduction_bottom_at": "Γ", "least_direct_gap_eV": 7.39, "least_direct_gap_at": "Γ", "numerical_error_eV": 0.09, "quasiparticle_weight_at_valence_top": 0.78, "quasiparticle_weight_at_conduction_bottom": 0.86, "gap_between_the_same_states_in_r²SCAN_eV": 5.05, "gap_between_the_same_states_with_bare_exchange_eV": 14.5, "band_gap_with_spin_orbit_eV": 7.0, "least_direct_gap_with_spin_orbit_eV": 7.39}, "ground_state": {"method": "r²SCAN", "program": "dft", "energy_above_hull_meV_per_atom": 0, "band_gap_eV": 5.05, "magnetic_order": "none"}, "notes_on_the_results": {"notes": ["On 16 k-points, with the screening and the empty bands cut off at 100 eV, G₀W₀'s gap is an unconverged 6.43 eV. Extrapolating the mesh, from 8 and 16 points, changes that by −0.01 eV. Extrapolating the basis, by runs with harder PAW files and cutoffs of up to 260 eV on a coarser mesh, and by a remainder that is fitted to higher cutoffs in small cells, changes it by +0.57 eV. The numerical error is about ±0.09 eV, mostly from the basis.", "Spin–orbit coupling changes r²SCAN's gap by under 0.02 eV."]}, "run_times": {"this_property": ["G₀W₀@r²SCAN quasiparticle energies with their ground state, 5 runs (18 atoms): from 16 s (4 k-points, 642 bands, 100 eV screening cutoff) to 58 s (4 k-points, 1,297 bands, 165 eV screening cutoff) on 4 vCPUs (AMD EPYC), summing to 2.7 min.", "G₀W₀@r²SCAN quasiparticle energies with their ground state (18 atoms, 4 k-points, 2,495 bands, 260 eV screening cutoff): 62 s on 16 vCPUs (AMD EPYC).", "r²SCAN single point with band energies (18 atoms, 32 k-points, bands at 2 k-points): 6 s on 4 vCPUs (AMD EPYC).", "r²SCAN+SOC single point with band energies (18 atoms, 32 k-points, with a search for the band edges over many further k-points): 18 s on 16 vCPUs (AMD EPYC).", "Together these used 32 vCPU-minutes."]}}